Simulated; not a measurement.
{"formula": "Y2TeSe2", "space_group": "Immm", "property": "point defect", "of": {"defect": "Te vacancy"}, "method": {"name": "r²SCAN+rVV10 supercell at one k-point, searched from several starting structures in PBEsol, corrected for its size, and set against HSE06's band edges", "program": "VASP 6.6.1, with our DFT code for the band edges and the permittivity, and pydefect 0.10.1 for the correction", "known_error": "Seven anion vacancies' levels were 0.6 eV from measured ones on average; formation energies were 0.5 eV off for Schottky and Frenkel pairs, nearly all in halides, and a like calculation of neutral oxygen vacancies was 0.8 eV off."}, "notes": ["Charges from +2 to 0 were calculated, in a supercell of 50 atoms whose images lie 12.0 Å apart. There, at one mean-value k-point, away from Γ, VASP relaxed five defect structures with PBEsol, and then, with r²SCAN+rVV10, the best at each charge that the defect held. A relaxation stops, often at its first step in the second functional, once it is predicted to gain under 4 meV more in the first or 8 meV in the second, and that gain is counted. One that runs out of steps may have up to 50 meV left. The size correction (after Kumagai and Oba) uses a static permittivity of 11.9 to 16.4 by axis.", "The remaining notes are on the crystal's structure and ground state.", "The gap in r²SCAN+rVV10 is typically 20 to 30% too narrow, by our tests.", "With spin–orbit coupling a gap in r²SCAN+rVV10 is usually too narrow, so it needn't be nearer the real one than the gap without."], "caution": "Some of these results are doubtful; see the notes after them.", "values": {"host_band_gap_eV": 2.14, "stable_charges": [2, 1, 0], "further_charges_may_be_stable": true, "transition_levels": [{"charges": "+2/+1", "above_valence_band_eV": 1.48, "below_conduction_band_eV": 0.66}, {"charges": "+1/0", "above_valence_band_eV": null, "below_conduction_band_eV": null}], "formation_energy_with_fermi_level_at_valence_band_top_eV": {"+2": -0.59, "+1": 0.89, "0": 2.98}, "formation_energy_with_fermi_level_in_mid_gap_eV": 1.55, "growth_for_these_energies": {"favours_the_defect": "most", "chemical_potentials_from_elements_at_0_K_eV": {"Te": -1.48}, "in_equilibrium_with": ["the phases into which the crystal would decompose, in its place", "solid Y₂Se₃ from the Materials Project", "solid Y₂Te₃ from the Materials Project", "solid Y₃Se₄ (structure by analogy)"]}, "opposite_growth": {"chemical_potentials_from_elements_at_0_K_eV": {"Te": -0.08}, "in_equilibrium_with": ["the phases into which the crystal would decompose, in its place", "solid Y₂Te₃ from the Materials Project", "solid YTe₃ from the Materials Project"], "adds_to_formation_energy_eV": 1.4}, "unpaired_electrons": {"+2": 0, "+1": 1, "0": 0}, "capture_of_a_carrier": {"charge_before": 1, "captures": "hole", "zero_phonon_line_eV": 1.48, "relaxation_energy_eV": 0.53, "mean_phonon_energy_meV": 18, "huang_rhys_factor": 30.3, "classical_barrier_to_nonradiative_capture_eV": 0.42, "emission_peak_if_radiative_eV": 0.95, "emission_width_at_300_K_eV": 0.4}}, "structure": {"cell": {"a": 4.225, "b": 5.631, "c": 13.301}, "sites": [["Y", "4i", 0, 0, 0.1658], ["Te", "2b", 0, 0.5, 0.5], ["Se", "4j", 0.5, 0, 0.3096]], "relaxed_in": "r²SCAN+rVV10", "starting_structure": "a calculated one, made by putting other elements into a structure from the Materials Project or the Crystallography Open Database and relaxing it with the learned potential PET-OMat"}, "ground_state": {"method": "r²SCAN+rVV10", "program": "our DFT code", "energy_above_hull_meV_per_atom": 14, "magnetic_order": "none"}, "notes_on_the_results": {"notes": ["Aligned by the mean electrostatic potential, HSE06's valence-band top lies 0.25 eV below r²SCAN+rVV10's, and its conduction-band bottom 0.15 eV above r²SCAN+rVV10's, whose gap is 1.74 eV with the supercell's settings. These values leave out spin–orbit coupling, which narrows the ground state's gap by 0.15 eV. Unless it is said below, a deep level stays put while those edges move, so its depth changes by that edge's shift.", "It isn't clear whether one of its orbitals shifts with a band edge from r²SCAN to HSE06, which leaves its donor level and its acceptor level unsettled.", "At a charge of +2, its 4 nearest Y (at first 3.05 Å away) move about 0.3 Å outwards. At a charge of +1, with one unpaired electron and 77% of the atoms' spin on four Y, its 4 nearest Y (at first 3.05 Å away) move about 0.1 Å outwards. At a charge of 0, its 4 nearest Y (at first 3.05 Å away) move by under 0.05 Å on average.", "These energies put the crystal 14 meV per atom above its competing phases of other formulas, which is within the functional's error, so it is taken as level with them, which narrows the chemical potentials' range or fixes them.", "At a charge of +1 the defect can capture a hole from the valence-band top, which frees 1.48 eV. The atoms then move, by 4.5 amu^½ Å in mass-weighted distance, and give 0.53 eV to phonons, so the emission peaks at 0.95 eV. Of that relaxation, 0.18 eV is the correction for the cell's size, mostly for the ions' polarisation beyond it. The motion and its forces are only those within the cell. By the forces that set off that motion, the phonons' mean energy is 18 meV, and so the Huang–Rhys factor is 30. That makes the band 0.23 eV wide at half its height in the cold, and 0.40 eV at 300 K. The two states' parabolas cross 0.42 eV up, which is the classical barrier to capture without light. Any error in HSE06's gap passes into these energies. Stiff modes rule the phonons' mean energy, so the Huang–Rhys factor is a lower bound. In our tests in GaN, this method's emission peaks were 0.15 to 0.9 eV too low.", "No run was made at a negative charge, since the search stops where PBEsol shows no level of the defect's own for more electrons, so such a state isn't ruled out.", "These numbers aren't settled, and are only for information. Counted from the valence-band top, the runs put the level (+1/0) at 2.09 eV.", "With the Fermi level less than 0.29 eV above the valence-band top its energy is below zero, so it would form until it had pushed the Fermi level back."]}, "run_times": {"this_property": ["Our DFT code, r²SCAN single point, 2 runs (5 atoms): 6 s (64 k-points) and 6 s (240 k-points) on 4 vCPUs.", "Our DFT code, r²SCAN single point with band energies, 2 runs (5 atoms, 64 k-points): 5 s (bands at 9 k-points) and 10 s (bands at 78 k-points) on 4 vCPUs.", "Our DFT code, HSE06 single point with band energies (5 atoms, 72 k-points, bands at 5 k-points): 83 s on 16 vCPUs (Intel Xeon).", "Our DFT code, r²SCAN single point with band energies (5 atoms, 135 k-points, bands at 4 k-points): 10 s on 4 vCPUs (Intel Xeon).", "Our DFT code, r²SCAN DFPT Γ-point phonons, permittivity and Born charges with their ground state (5 atoms, 96 k-points, further k-points of its own for the field's response): 27 s on 16 vCPUs (Intel Xeon).", "pydefect, finite-size charge corrections, 7 runs: 2 to 4 s each on 4 vCPUs, summing to 18 s.", "Its runs, timed or not, include those on the perfect crystal, and any on an element, but not those behind its hull of competing phases."]}}